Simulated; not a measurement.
{"material": "Pt(001) on LiYF₄(112) (scheelite structure)", "family": "metal films on oxides and halides", "design": {"metal": "Pt(001)", "substrate": "LiYF4(112)"}, "interface": "Pt(001) on LiYF₄(112) (scheelite structure)", "metal_structure": "fcc", "model": "A clean film on a clean face, at 0 K. It is strained to a common cell with at least six of its atoms to a layer, and never to a smaller one or a multiple of that, even where the two lattices match, so it usually meets the face at many different sites. The work of adhesion is the work to part them, or twice the metal's surface energy if that is less. The contact angle follows from it by the Young–Dupré equation.", "method": "r²SCAN+rVV10 with PAW at 450 eV, in the DFT code. The learned potential PET-MAD searched for the face's reconstruction and the film's placing, and DFT relaxed the lowest that it found, with the ceramic's lower half held and the film's outer layers rigid. There is no dipole correction. Each material's crystal and surface energy, and an insulator's band edges, were calculated once beforehand, and aren't among this design's timed runs.", "check_against_measurements": {"summary": "The work of adhesion was compared with published wetting, mostly read at second hand (Harding 1970, Ogino 1973, Li 1992, Gladkikh 2015, and others). Nearly all is of liquid drops, whose works were divided by 0.78, the median ratio of the liquids' measured tensions to the calculated surface energies. On 46 pairs, changes were 0.73 J/m² off, against 0.84 for predicting none, but changes of substrate alone were no better than predicting none, and Fe, Co and Ni on silica came out about 1 J/m² too low. So the least change is supported only for a change of metal. A single contact angle, fitted to all pairs, does better, at 0.60. Pairs that reacted in the laboratory were left out, though some are allowed here, such as Ti on MgO. The angle was not scored, and the height and the barrier are unchecked. Three pairs that were found later, on Y₂O₃ and BaTiO₃, were missed by 0.4 to 0.6 J/m², and leave those figures nearly as they are. Only 16 of the listed crystals were compared, so the rest are unchecked, as are films of Sb, Bi and compounds.", "properties": {"work of adhesion": {"bar": "missed, with an error in a change of 0.73 J/m² where at most 0.45 was allowed, and 73% of signs right where 80% were needed", "least_change_taken_as_resolved": "0.8 J/m²"}}, "failed": {"a work of adhesion's change between two substrates": "an error in a change of 0.68 J/m², against a bar of 0.45 and 0.60 for predicting no change"}}, "work_of_adhesion_J_per_m2": 0.53, "work_to_part_J_per_m2": 0.53, "work_to_part_before_sides_relax_J_per_m2": 0.73, "work_to_part_by_PET_MAD_J_per_m2": 0.22, "given_back_as_sides_relax_J_per_m2": {"film": 0.08, "ceramic": 0.12}, "contact_angle_degrees": 142, "metal_surface_energy_J_per_m2": 2.5, "ceramic_surface_energy_mean_of_both_faces_J_per_m2": 0.75, "first_layer_above_highest_ceramic_atom_angstrom": 1.97, "first_layer_to_nearest_ceramic_atom": {"Pt–F": {"least_angstrom": 2.23, "mean_angstrom": 2.79, "film_atoms": 12, "film_atoms_near_the_least": 3, "near_means_within_angstrom": 0.35}, "Pt–Li": {"least_angstrom": 3.34, "mean_angstrom": 3.78, "film_atoms": 12, "film_atoms_near_the_least": 6, "near_means_within_angstrom": 0.35}, "Pt–Y": {"least_angstrom": 3.23, "mean_angstrom": 3.72, "film_atoms": 12, "film_atoms_near_the_least": 5, "near_means_within_angstrom": 0.35}}, "in_the_top_angstrom_of_a_cell_of_the_bare_face": "4 F", "area_angstrom2": 93.8, "film_principal_strains": [0.0635, -0.0457], "angle_as_laid_between_film_shortest_in_plane_bond_and_face_shortest_repeat_degrees": 24.2, "k_mesh": [4, 2, 1], "electron_barrier_with_HSE06_edges_eV": 5.11, "ceramic_HSE06_gap_on_its_mesh_eV": 10.41, "barrier_range_over_the_middle_atoms_eV": 0.56, "barrier_definition": "The bulk's HSE06 conduction edge, lined up on the electrostatic potential at the slab's middle atoms, less the slab's r²SCAN+rVV10 Fermi level. The range is the span of those atoms' line-ups. That span is between single sites of a thin, relaxed slab, and isn't the mean's error. In 173 test designs the innermost atoms alone moved the mean by at most about 0.25 eV.", "bulk_HSE06_and_r2SCAN_edges_seconds_on_16_CPUs": 134, "crystals": ["LiYF₄ is indexed in I41/a, with a = 5.135 Å, c = 10.692 Å, as DFT relaxed it. It started from the Crystallography Open Database's entry 2001129, which PET-MAD relaxed first."], "structure_relaxed_by_PET_MAD": {"cell_angstrom": [[0.0, 6.462, 0.0], [-14.523, 0.0, 0.0], [0.0, 0.0, 27.248]], "elements": ["F", "F", "F", "F", "F", "F", "F", "F", "Li", "Li", "Li", "Li", "Y", "Y", "Y", "Y", "F", "F", "F", "F", "F", "F", "F", "F", "F", "F", "F", "F", "F", "F", "F", "F", "Li", "Li", "Li", "Li", "Y", "Y", "Y", "Y", "F", "F", "F", "F", "F", "F", "F", "F", "F", "F", "F", "F", "F", "F", "F", "F", "Li", "Li", "Li", "Li", "Y", "Y", "Y", "Y", "F", "F", "F", "F", "F", "F", "F", "F", "Pt", "Pt", "Pt", "Pt", "Pt", "Pt", "Pt", "Pt", "Pt", "Pt", "Pt", "Pt", "Pt", "Pt", "Pt", "Pt", "Pt", "Pt", "Pt", "Pt", "Pt", "Pt", "Pt", "Pt", "Pt", "Pt", "Pt", "Pt", "Pt", "Pt", "Pt", "Pt", "Pt", "Pt", "Pt", "Pt", "Pt", "Pt", "Pt", "Pt", "Pt", "Pt", "Pt", "Pt", "Pt", "Pt", "Pt", "Pt"], "positions_angstrom": [[-1.198, 0.809, 5.5], [-8.459, 0.809, 5.5], [-5.635, 1.029, 5.938], [-12.896, 1.029, 5.938], [-3.721, 5.167, 5.834], [-10.982, 5.167, 5.834], [-7.106, 4.51, 6.214], [-14.367, 4.51, 6.214], [-5.363, 5.692, 6.499], [-12.624, 5.692, 6.499], [-3.734, 2.269, 6.659], [-10.995, 2.269, 6.659], [-1.832, 5.529, 6.69], [-9.093, 5.529, 6.69], [-14.495, 2.245, 6.705], [-7.234, 2.245, 6.705], [-2.033, 3.228, 6.669], [-9.295, 3.228, 6.669], [-5.236, 2.961, 7.533], [-12.498, 2.961, 7.533], [-3.098, 0.779, 7.56], [-10.359, 0.779, 7.56], [-0.351, 0.409, 7.892], [-7.612, 0.409, 7.892], [-5.026, 5.452, 8.483], [-12.287, 5.452, 8.483], [-2.23, 5.169, 8.842], [-9.491, 5.169, 8.842], [-0.229, 3.07, 8.804], [-7.491, 3.07, 8.804], [-3.422, 2.619, 9.544], [-10.683, 2.619, 9.544], [-1.815, 3.574, 9.684], [-9.077, 3.574, 9.684], [0.0, 0.343, 9.683], [-7.261, 0.343, 9.683], [-5.446, 3.574, 9.684], [-12.707, 3.574, 9.684], [-3.631, 0.343, 9.683], [-10.892, 0.343, 9.683], [-5.658, 1.309, 9.828], [-12.917, 1.302, 9.825], [-1.613, 0.805, 10.582], [-8.859, 0.82, 10.589], [-6.846, 5.2, 10.543], [-14.108, 5.179, 10.546], [-4.042, 4.933, 10.874], [-11.294, 4.938, 10.872], [-1.433, 3.378, 11.51], [-8.68, 3.424, 11.518], [-5.903, 3.166, 11.838], [-13.153, 3.111, 11.86], [-3.879, 0.963, 11.876], [-11.103, 1.061, 11.883], [-7.04, 0.616, 12.679], [-14.356, 0.608, 12.647], [-5.416, 1.598, 12.723], [-12.712, 1.476, 12.72], [-3.615, 4.744, 12.71], [-10.903, 4.706, 12.752], [-1.881, 1.533, 12.72], [-9.097, 1.572, 12.737], [-14.469, 4.774, 12.7], [-7.25, 4.811, 12.686], [-1.991, 5.709, 12.935], [-9.266, 5.757, 12.958], [-5.237, 5.308, 13.495], [-12.508, 5.308, 13.406], [-3.458, 2.998, 13.419], [-10.465, 3.059, 13.61], [-0.572, 2.973, 13.85], [-7.674, 2.966, 13.825], [-3.946, 9.058, 15.618], [-2.919, 6.687, 15.855], [-1.799, 10.658, 15.987], [-6.545, 8.594, 15.983], [-5.059, 11.545, 15.674], [-10.206, 10.3, 15.902], [-8.947, 7.429, 15.959], [-7.721, 11.388, 15.962], [-12.62, 9.056, 15.99], [-11.436, 6.469, 15.947], [-15.035, 7.837, 15.967], [-13.866, 11.736, 15.965], [-3.56, 11.442, 17.862], [-2.338, 8.744, 17.853], [-1.128, 6.079, 17.872], [-5.955, 10.408, 17.875], [-4.739, 7.691, 17.732], [-9.597, 12.025, 17.85], [-8.388, 9.374, 17.834], [-7.137, 6.664, 17.863], [-12.025, 10.964, 17.852], [-10.788, 8.282, 17.843], [-14.45, 9.85, 17.842], [-13.217, 7.181, 17.882], [-4.148, 9.61, 19.785], [-2.938, 6.917, 19.785], [-1.728, 10.686, 19.785], [-6.569, 8.532, 19.785], [-5.358, 12.302, 19.785], [-10.199, 10.148, 19.785], [-8.989, 7.455, 19.785], [-7.779, 11.225, 19.785], [-12.62, 9.071, 19.785], [-11.41, 6.378, 19.785], [-15.04, 7.994, 19.785], [-13.83, 11.764, 19.785], [-3.543, 11.494, 21.748], [-2.333, 8.802, 21.748], [-1.123, 6.109, 21.748], [-5.964, 10.417, 21.748], [-4.753, 7.725, 21.748], [-9.594, 12.033, 21.748], [-8.384, 9.34, 21.748], [-7.174, 6.648, 21.748], [-12.015, 10.956, 21.748], [-10.804, 8.263, 21.748], [-14.435, 9.879, 21.748], [-13.225, 7.186, 21.748]]}, "structure_relaxed_by_DFT": {"cell_angstrom": [[0.0, 6.462, 0.0], [-14.523, 0.0, 0.0], [0.0, 0.0, 27.248]], "elements": ["F", "F", "F", "F", "F", "F", "F", "F", "Li", "Li", "Li", "Li", "Y", "Y", "Y", "Y", "F", "F", "F", "F", "F", "F", "F", "F", "F", "F", "F", "F", "F", "F", "F", "F", "Li", "Li", "Li", "Li", "Y", "Y", "Y", "Y", "F", "F", "F", "F", "F", "F", "F", "F", "F", "F", "F", "F", "F", "F", "F", "F", "Li", "Li", "Li", "Li", "Y", "Y", "Y", "Y", "F", "F", "F", "F", "F", "F", "F", "F", "Pt", "Pt", "Pt", "Pt", "Pt", "Pt", "Pt", "Pt", "Pt", "Pt", "Pt", "Pt", "Pt", "Pt", "Pt", "Pt", "Pt", "Pt", "Pt", "Pt", "Pt", "Pt", "Pt", "Pt", "Pt", "Pt", "Pt", "Pt", "Pt", "Pt", "Pt", "Pt", "Pt", "Pt", "Pt", "Pt", "Pt", "Pt", "Pt", "Pt", "Pt", "Pt", "Pt", "Pt", "Pt", "Pt", "Pt", "Pt"], "positions_angstrom": [[-1.198, 0.809, 5.5], [-8.459, 0.809, 5.5], [-5.635, 1.029, 5.938], [-12.896, 1.029, 5.938], [-3.721, 5.167, 5.834], [-10.982, 5.167, 5.834], [-7.106, 4.51, 6.214], [-14.367, 4.51, 6.214], [-5.363, 5.692, 6.499], [-12.624, 5.692, 6.499], [-3.734, 2.269, 6.659], [-10.995, 2.269, 6.659], [-1.832, 5.529, 6.69], [-9.093, 5.529, 6.69], [-14.495, 2.245, 6.705], [-7.234, 2.245, 6.705], [-2.033, 3.228, 6.669], [-9.295, 3.228, 6.669], [-5.236, 2.961, 7.533], [-12.498, 2.961, 7.533], [-3.098, 0.779, 7.56], [-10.359, 0.779, 7.56], [-0.351, 0.409, 7.892], [-7.612, 0.409, 7.892], [-5.026, 5.452, 8.483], [-12.287, 5.452, 8.483], [-2.23, 5.169, 8.842], [-9.491, 5.169, 8.842], [-0.229, 3.07, 8.804], [-7.491, 3.07, 8.804], [-3.422, 2.619, 9.544], [-10.683, 2.619, 9.544], [-1.815, 3.574, 9.684], [-9.077, 3.574, 9.684], [0.0, 0.343, 9.683], [-7.261, 0.343, 9.683], [-5.446, 3.574, 9.684], [-12.707, 3.574, 9.684], [-3.631, 0.343, 9.683], [-10.892, 0.343, 9.683], [-5.659, 1.315, 9.81], [-12.92, 1.303, 9.841], [-1.63, 0.822, 10.557], [-8.862, 0.836, 10.559], [-6.842, 5.209, 10.509], [-14.109, 5.182, 10.541], [-4.039, 4.934, 10.854], [-11.28, 4.934, 10.842], [-1.419, 3.389, 11.488], [-8.645, 3.433, 11.484], [-5.885, 3.205, 11.828], [-13.172, 3.119, 11.877], [-3.916, 0.958, 11.851], [-11.083, 1.102, 11.864], [-7.04, 0.667, 12.602], [-14.438, 0.646, 12.618], [-5.416, 1.654, 12.73], [-12.747, 1.386, 12.634], [-3.653, 4.761, 12.688], [-10.9, 4.799, 12.706], [-1.944, 1.562, 12.694], [-9.078, 1.613, 12.725], [-14.496, 4.793, 12.701], [-7.246, 4.855, 12.645], [-2.031, 5.724, 12.892], [-9.257, 5.792, 12.863], [-5.255, 5.42, 13.441], [-12.52, 5.488, 13.206], [-3.518, 3.015, 13.337], [-10.397, 3.184, 13.548], [-0.716, 3.019, 13.868], [-7.611, 3.01, 13.787], [-4.015, 9.224, 15.668], [-2.891, 6.811, 15.829], [-1.772, 10.73, 15.905], [-6.541, 8.424, 15.918], [-5.098, 11.756, 15.662], [-10.208, 10.227, 15.807], [-8.95, 7.354, 15.868], [-7.743, 11.34, 15.901], [-12.606, 9.025, 15.898], [-11.411, 6.396, 15.885], [-14.938, 7.747, 15.867], [-13.806, 11.673, 15.872], [-3.543, 11.415, 17.764], [-2.31, 8.73, 17.729], [-1.103, 6.047, 17.796], [-5.922, 10.331, 17.733], [-4.717, 7.62, 17.708], [-9.583, 11.979, 17.775], [-8.367, 9.328, 17.716], [-7.124, 6.604, 17.778], [-12.0, 10.902, 17.76], [-10.76, 8.238, 17.741], [-14.434, 9.804, 17.727], [-13.185, 7.127, 17.79], [-4.131, 9.562, 19.648], [-2.921, 6.87, 19.648], [-1.711, 10.64, 19.648], [-6.551, 8.485, 19.648], [-5.341, 12.255, 19.648], [-10.182, 10.101, 19.648], [-8.972, 7.408, 19.648], [-7.762, 11.178, 19.648], [-12.602, 9.024, 19.648], [-11.392, 6.331, 19.648], [-15.023, 7.947, 19.648], [-13.813, 11.717, 19.648], [-3.526, 11.447, 21.611], [-2.316, 8.755, 21.611], [-1.105, 6.062, 21.611], [-5.946, 10.37, 21.611], [-4.736, 7.678, 21.611], [-9.577, 11.986, 21.611], [-8.367, 9.293, 21.611], [-7.156, 6.601, 21.611], [-11.997, 10.909, 21.611], [-10.787, 8.216, 21.611], [-14.418, 9.832, 21.611], [-13.208, 7.139, 21.611]]}, "run_times": ["search of a film's placings with PET-MAD (120 atoms): 122 s on 16 vCPUs (AMD EPYC).", "r²SCAN+rVV10 relaxation of a slab, 5 runs (48 to 120 atoms): 42 to 308 s each on 16 vCPUs (AMD EPYC).", "r²SCAN+rVV10 levels of a slab (120 atoms): 124 s on 16 vCPUs (Intel Xeon)."]}